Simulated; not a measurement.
{"formula": "TlY2CuSe4", "space_group": "Cmcm", "property": "orbital make-up of the electronic states", "method": {"name": "r²SCAN+rVV10, with Löwdin's projections of the states", "program": "our DFT code", "known_error": "In our tests on 61 crystals, our DFT code and VASP agreed within 0.05 eV on a centre and 1 point on a share nine times in ten, but another choice of orbitals often changes a share by 10 to 60% of itself, and typically moves a centre by 0.1 eV, or by 0.3 for an early metal's d and 0.7 for a metal's p."}, "notes": ["Our DFT code projects the states on free atoms' orbitals, made orthogonal by Löwdin's method, and our own script averages over energy, so counts and shares are approximate.", "A shell's centre is the mean energy of the middle 80% of its filled states, over all its element's atoms, and its marks are the means around their 10% and 90% points. Its count includes its share of the bonds, so a formally empty shell has one too.", "Energies are from the valence-band top, and states are counted down to −12 eV, or −17 for Tl 6s, Tl 6p, Y 4d and Se 4p. A shell may have gaps between its marks, so its centre is a mean and needn't be a level. Weight in a distant band can pull a mark far out, and the centre too.", "The shares of the highest filled and the lowest empty state are means over any states that are degenerate with them. Those within 0.3 eV can differ, since a flatter band nearby can outweigh that state.", "The rest of the states lies in shells that aren't named, such as most elements' outer s, or in no orbital, as between the atoms. Most metals' empty p shells aren't projected on, so their neighbours' counts and shares take in part of that weight.", "The d shell of Y is wide enough to take in part of the neighbours' states, so its weight in the filled states can be too high.", "These states are calculated without spin–orbit coupling, which would split Se 4p and Tl 6p.", "The remaining notes are on the crystal's structure and ground state.", "r²SCAN+rVV10 puts Cu's and Ag's filled d levels too high, so such a compound's gap is typically 0.6 to 1.1 eV too narrow, and can close."], "structure": {"cell": {"a": 4.078, "b": 13.94, "c": 14.234}, "sites": [["Tl", "4c", 0, 0.1112, 0.25], ["Y", "8f", 0, 0.3657, 0.0642], ["Cu", "4c", 0, 0.838, 0.25], ["Se", "4a", 0, 0, 0], ["Se", "4c", 0, 0.435, 0.25], ["Se", "8f", 0, 0.2662, 0.6124]], "relaxed_in": "r²SCAN+rVV10", "starting_structure": "a calculated one from the Alexandria database"}, "values": {"filled_shells": {"Tl 6s": {"electrons_per_atom": 1.9, "centre_eV": -4.64, "lower_mark_eV": -6.2, "upper_mark_eV": -1.6}, "Tl 6p": {"electrons_per_atom": 0.9, "centre_eV": null, "lower_mark_eV": null, "upper_mark_eV": -1.6}, "Y 4d": {"electrons_per_atom": 1.8, "centre_eV": null, "lower_mark_eV": null, "upper_mark_eV": -1.3}, "Cu 3d": {"electrons_per_atom": 9.7, "centre_eV": -2.05, "lower_mark_eV": -3.5, "upper_mark_eV": -0.9}, "Se 4p": {"electrons_per_atom": 4.7, "centre_eV": -2.95, "lower_mark_eV": -4.7, "upper_mark_eV": -1.1}}, "shares_within_0.3_eV_of_the_valence_band_top_percent": {"Se 4p": 52, "Cu 3d": 32, "Tl 6s": 7, "Y 4d": 5, "Tl 6p": 1, "the rest": 3}, "shares_within_0.3_eV_of_the_conduction_band_bottom_percent": {"Y 4d": 79, "Se 4p": 11, "Tl 6p": 2, "Cu 3d": 1, "the rest": 6}, "shares_of_the_highest_filled_state_percent": {"Se 4p": 55, "Cu 3d": 28, "Tl 6s": 10, "Y 4d": 3, "the rest": 5}, "shares_of_the_lowest_empty_state_percent": {"Y 4d": 82, "Se 4p": 6, "Tl 6p": 5, "Cu 3d": 1, "the rest": 6}}, "ground_state": {"method": "r²SCAN+rVV10", "program": "our DFT code", "energy_above_hull_meV_per_atom": 0, "magnetic_order": "none"}, "notes_on_the_results": {"notes": ["Part of Tl 6p lies far down, among the s bands, which pull its lower mark down to −13.2 eV, and can pull its centre too, which comes out at −5.16 eV, so neither is given as a value.", "Part of Y 4d lies far down, among the s bands, which pull its lower mark down to −11.5 eV, and can pull its centre too, which comes out at −3.73 eV, so neither is given as a value."]}, "run_times": {"this_property": ["Our DFT code, r²SCAN+rVV10 single point with density of states (16 atoms, 192 k-points, 784-point k-mesh for the density of states): 97 s on 16 vCPUs (Intel Xeon)."]}}